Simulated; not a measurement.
{"formula": "Fr2Li2HfPo4", "space_group": "C222", "property": "orbital make-up of the electronic states", "method": {"name": "r²SCAN+rVV10, with Löwdin's projections of the states", "program": "our DFT code", "known_error": "In our tests on 61 crystals, our DFT code and VASP agreed within 0.05 eV on a centre and 1 point on a share nine times in ten, but another choice of orbitals often changes a share by 10 to 60% of itself, and typically moves a centre by 0.1 eV, or by 0.3 for an early metal's d and 0.7 for a metal's p."}, "notes": ["Our DFT code projects the states on free atoms' orbitals, made orthogonal by Löwdin's method, and our own script averages over energy, so counts and shares are approximate.", "A shell's centre is the mean energy of the middle 80% of its filled states, over all its element's atoms, and its marks are the means around their 10% and 90% points. Its count includes its share of the bonds, so a formally empty shell has one too.", "Energies are from the valence-band top, and states are counted down to −17 eV. A shell may have gaps between its marks, so its centre is a mean and needn't be a level. Weight in a distant band can pull a mark far out, and the centre too.", "The shares of the highest filled and the lowest empty state are means over any states that are degenerate with them. Those within 0.3 eV can differ, since a flatter band nearby can outweigh that state.", "The rest of the states lies in shells that aren't named, such as most elements' outer s, or in no orbital, as between the atoms. Most metals' empty p shells aren't projected on, so their neighbours' counts and shares take in part of that weight.", "These states are calculated without spin–orbit coupling, which would split Hf 5d and Po 6p.", "The remaining notes are on the crystal's structure and ground state.", "Nearly all the compounds of Fr and Po from which the hull is built are copies of like elements' compounds, so a missing competing phase is likelier than usual.", "Without spin–orbit coupling, the gap in r²SCAN+rVV10 of a compound of Pb, Bi or Po can be far wider than the real one, as it is in PbTe and Bi₂Te₃.", "With spin–orbit coupling a gap in r²SCAN+rVV10 is usually too narrow, so it needn't be nearer the real one than the gap without."], "values": {"filled_shells": {"Hf 5d": {"electrons_per_atom": 2.8, "centre_eV": -1.76, "lower_mark_eV": -6.2, "upper_mark_eV": -1.2}, "Po 6p": {"electrons_per_atom": 4.8, "centre_eV": -1.6, "lower_mark_eV": -2.8, "upper_mark_eV": -0.6}}, "shares_within_0.3_eV_of_the_valence_band_top_percent": {"Po 6p": 95, "Hf 5d": 2, "the rest": 3}, "shares_within_0.3_eV_of_the_conduction_band_bottom_percent": {"Hf 5d": 59, "Po 6p": 15, "the rest": 26}, "shares_of_the_highest_filled_state_percent": {"Po 6p": 98, "Hf 5d": 1, "the rest": 2}, "shares_of_the_lowest_empty_state_percent": {"Hf 5d": 48, "Po 6p": 14, "the rest": 38}}, "structure": {"cell": {"a": 6.872, "b": 15.314, "c": 6.866}, "sites": [["Fr", "4k", 0.25, 0.25, 0.2619], ["Li", "2a", 0, 0, 0], ["Li", "2c", 0.5, 0, 0.5], ["Hf", "2b", 0, 0.5, 0], ["Po", "8l", 0.2406, 0.3982, 0.7613]], "relaxed_in": "r²SCAN+rVV10", "starting_structure": "a guess, made by putting other elements into another crystal's structure, with its cell estimated from like compounds, by learned potentials and a fit to DFT's volumes"}, "ground_state": {"method": "r²SCAN+rVV10", "program": "our DFT code", "energy_above_hull_meV_per_atom": 0, "magnetic_order": "none"}, "run_times": {"this_property": ["Our DFT code, r²SCAN+rVV10 single point with density of states (9 atoms, 4×4×4 k-mesh, 648-point k-mesh for the density of states): 75 s on 16 vCPUs (Intel Xeon)."]}}